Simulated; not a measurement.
{"formula": "Cs5CoO2Te", "space_group": "P4/mmm", "property": "relaxed structure and formation energy", "method": {"name": "r²SCAN+rVV10", "program": "dft"}, "notes": ["A learned potential took the relaxation's first steps, and DFT finished it. No distortion of lower symmetry was looked for, except any that an order of spins or orbitals brings, so the crystal may be unstable against one.", "The values with spin–orbit coupling rest on a further run, with no atom moved and the spins started along c. All the others leave it out.", "The hull is built from a list of measured and predicted phases of these elements, in the same method. Most of those were relaxed by a learned potential and then loosely by DFT, which in a few left the potential's cell as it was.", "In our tests the cohesive energies of 22 transition metals missed by 0.4 eV per atom on average, and a compound carries its elements' errors in proportion.", "A label such as Cs1 counts that element's sites, in the structure's order.", "Our list of phases has no other structure of this formula, so none was compared.", "Its gap is called direct or indirect in the zone of the magnetic cell, which is twice as large as the crystal's primitive cell and folds its bands.", "Without a U, the gap in r²SCAN+rVV10 of a compound with moments on an open d shell can be several times too narrow.", "r²SCAN+rVV10 can choose the wrong magnetic order, or give one to a crystal that really has none."], "structure": {"cell": {"a": 5.917, "c": 9.473}, "sites": [["Cs", "1a", 0, 0, 0], ["Cs", "4i", 0, 0.5, 0.2779], ["Co", "1b", 0, 0, 0.5], ["O", "2g", 0, 0, 0.317], ["Te", "1c", 0.5, 0.5, 0]], "relaxed_in": "r²SCAN+rVV10", "before_relaxation": {"source": "a guess, made by putting other elements into another crystal's structure, and relaxing or resizing it with learned potentials", "space_group": "P4/mmm", "cell": {"a": 6.028, "c": 9.689}, "sites": [["Cs", "1a", 0, 0, 0], ["Cs", "4i", 0, 0.5, 0.2802], ["Co", "1b", 0, 0, 0.5], ["O", "2g", 0, 0, 0.3198], ["Te", "1c", 0.5, 0.5, 0]]}}, "values": {"formation_energy_eV_per_atom": -1.259, "energy_above_hull_meV_per_atom": 0, "cohesive_energy_eV_per_atom": 3.16, "band_gap_eV": 0.51, "gap_is_direct": false, "least_direct_gap_eV": 0.58, "density_g_per_cm3": 4.42, "volume_Å3_per_atom": 36.85, "magnetic_order": "antiferromagnetic", "kind_of_order_is_decided_in_this_method": true, "net_moment_μB_per_formula_unit": 0.0, "formation_energy_with_spin_orbit_eV_per_atom": -1.259, "band_gap_with_spin_orbit_eV": 0.49, "dimensions_of_bonding": 3, "is_polar": false, "nearest_neighbours_Å": {"Co–O": 1.73, "Cs–O": 2.98, "Cs–Te": 3.96}, "neighbours": {"Cs1": "2 O at 3.00 Å (180° apart), 8 Cs at 3.96 Å and 4 Te at 4.18 Å [CsO₂Te₄ octahedron]", "Cs2": "2 O at 2.98 Å (166° apart), 2 Co at 3.63 Å, 2 Cs at 3.96 Å and 2 Te at 3.96 Å", "Co": "2 O at 1.73 Å (180° apart)", "O": "1 Co at 1.73 Å and 5 Cs (4 at 2.98 and 1 at 3.00 Å) [OCoCs₅ octahedron, angles 83 to 97°]", "Te": "12 Cs (8 at 3.96 and 4 at 4.18 Å) [TeCs₁₂ cuboctahedron]"}, "lowest_mixture_of_other_formulas": [{"formula": "Cs6OTe2", "space_group": "Fm-3m", "share_of_atoms": 0.5, "formation_energy_eV_per_atom": -1.304, "structure_is_by_analogy": true}, {"formula": "Cs5Co2O4", "space_group": "P-1", "share_of_atoms": 0.306, "formation_energy_eV_per_atom": -1.296, "structure_is_by_analogy": true}, {"formula": "Cs3CoO2", "space_group": "Pnma", "share_of_atoms": 0.167, "formation_energy_eV_per_atom": -1.225, "structure_is_by_analogy": true}, {"formula": "Co", "share_of_atoms": 0.028}], "energy_above_that_mixture_meV_per_atom": -7}, "notes_on_the_results": {"notes": ["The formation energy is relative to bcc Cs, ferromagnetic fcc Co (lower in r²SCAN+rVV10 than its usual form), O₂ molecules and trigonal Te.", "The relaxed crystal is itself among the listed phases, one built by analogy with a form of K₅CoO₂Te."], "on_the_method": {"known_error": "On compounds with a large volume per atom in our tests, it missed measured formation enthalpies by 0.06 eV per atom and volumes by 1.7% on average. Its competing phases and elements may have used any of our builds. Put on one zero, their energies agreed within 0.13 meV per atom in nine of ten, but about one magnetic run in fifty ended in another state."}}, "run_times": {"relaxation_and_ground_state": ["The learned potential PET-OMat, first guess at the structure, which DFT may not use (9 atoms): 7 s on 4 vCPUs (Intel Xeon).", "r²SCAN+rVV10 single point, 13 runs: from 6 s (9 atoms, 54 k-points, spin-polarised, light settings) to 33 s (9 atoms, 128 k-points, spin-polarised) on 4 vCPUs, summing to 2.6 min.", "r²SCAN+rVV10 single point, 5 runs (18 atoms, spin-polarised, light settings): from 5 s (50 k-points) to 18 s (32 k-points) on 16 vCPUs, summing to 53 s.", "r²SCAN+rVV10 relaxation, 4 runs (spin-polarised): from 10 s (18 atoms, 75 k-points, 3 steps) to 19 s (9 atoms, 75 k-points, 6 steps) on 16 vCPUs, summing to 56 s.", "r²SCAN+rVV10 single point with band energies, 3 runs (18 atoms, spin-polarised): from 13 s (3×3×3 k-mesh, bands at 8 k-points) to 45 s (75 k-points, bands at 40 k-points) on 16 vCPUs, summing to 74 s.", "r²SCAN+rVV10+SOC single point with band energies (18 atoms, 3×3×3 k-mesh, bands at 8 k-points): 22 s on 16 vCPUs (AMD EPYC).", "Together these used 66 vCPU-minutes."]}}